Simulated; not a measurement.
{"formula": "Ca2YGa4", "space_group": "Immm", "property": "relaxed structure and formation energy", "method": {"name": "r²SCAN", "program": "dft", "known_error": "On alloys and other crystals with few anions or none in our tests, it missed measured formation enthalpies by 0.05 eV per atom and volumes by 1.5% on average. Its competing phases and elements may have used one too. Put on one zero, their energies agreed within 0.13 meV per atom in nine of ten, but about one magnetic run in fifty ended in another state."}, "notes": ["A learned potential took the relaxation's first steps, and DFT finished it. No distortion of lower symmetry was looked for, except any that an order of spins or orbitals brings, so the crystal may be unstable against one.", "The hull is built from a list of measured and predicted phases of these elements, in the same method. Most of those were relaxed by a learned potential and then loosely by DFT, which in a few left the potential's cell as it was.", "In our tests the cohesive energies of 22 transition metals missed by 0.4 eV per atom on average, and a compound carries its elements' errors in proportion.", "The states at the Fermi level are averaged over about 0.1 eV.", "A label such as Ga1 counts that element's sites, in the structure's order.", "Our list of phases has no other structure of this formula, so none was compared."], "values": {"formation_energy_eV_per_atom": -0.638, "energy_above_hull_meV_per_atom": 0, "cohesive_energy_eV_per_atom": 3.44, "band_gap_eV": 0.0, "states_at_fermi_level_per_eV_per_atom": 0.41, "unenhanced_sommerfeld_coefficient_mJ_per_K2_per_mol_of_atoms": 0.96, "density_g_per_cm3": 4.47, "volume_Å3_per_atom": 23.78, "magnetic_order": "none", "dimensions_of_bonding": 3, "is_polar": false, "nearest_neighbours_Å": {"Ga–Ga": 2.41, "Ca–Ga": 3.09, "Y–Ga": 3.22}, "neighbours": {"Ca": "7 Ga (2 at 3.09, 4 at 3.12 and 1 at 3.33 Å) and 4 Ca at 3.85 Å", "Y": "12 Ga (8 at 3.22 and 4 at 3.32 Å)", "Ga1": "2 Ga at 2.49 Å (115° apart), 5 Ca (4 at 3.12 and 1 at 3.33 Å) and 2 Y at 3.32 Å", "Ga2": "3 Ga (1 at 2.41 and 2 at 2.49 Å), 2 Ca at 3.09 Å and 4 Y at 3.22 Å"}, "lowest_mixture_of_other_formulas": [{"formula": "CaGa", "space_group": "Cmcm", "share_of_atoms": 0.571, "formation_energy_eV_per_atom": -0.534, "structure_is_from": "the Materials Project"}, {"formula": "YGa2", "space_group": "P6/mmm", "share_of_atoms": 0.429, "formation_energy_eV_per_atom": -0.773, "structure_is_from": "the Materials Project"}], "energy_above_that_mixture_meV_per_atom": -1}, "structure": {"cell": {"a": 4.25, "b": 4.195, "c": 18.669}, "sites": [["Ca", "4i", 0, 0, 0.315], ["Y", "2b", 0, 0.5, 0.5], ["Ga", "4i", 0, 0, 0.1369], ["Ga", "4j", 0.5, 0, 0.4353]], "relaxed_in": "r²SCAN", "before_relaxation": {"source": "a calculated one from the Alexandria database", "space_group": "Immm", "cell": {"a": 4.03, "b": 4.311, "c": 19.101}, "sites": [["Ca", "4i", 0, 0, 0.3123], ["Y", "2b", 0, 0.5, 0.5], ["Ga", "4i", 0, 0, 0.1383], ["Ga", "4j", 0.5, 0, 0.4352]]}}, "notes_on_the_results": {"notes": ["The formation energy is relative to fcc Ca, hcp Y (ferromagnetic in r²SCAN, unlike the real metal; the moments lower it by about 40 meV per atom) and α-Ga.", "The relaxed crystal is itself among the listed phases, one from Alexandria.", "No moments survive from a start with parallel spins."]}, "run_times": {"relaxation_and_ground_state": ["The learned potential PET-MAD, first guess at the structure, which DFT may not use (7 atoms): 14 s on 4 vCPUs (Intel Xeon).", "r²SCAN single point, 4 runs (7 atoms): from 11 s (200 k-points, light settings) to 19 s (64 k-points, spin-polarised) on 4 vCPUs (AMD EPYC), summing to 65 s.", "r²SCAN relaxation, 2 runs (7 atoms): 13 s (576 k-points, 4 steps) and 15 s (243 k-points, 6 steps) on 16 vCPUs.", "r²SCAN single point with band energies (7 atoms, 320 k-points, bands at 229 k-points): 15 s on 16 vCPUs (AMD EPYC).", "Together these used 17 vCPU-minutes."]}}